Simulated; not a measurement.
{"film": "amorphous InGaZnO₄ (cooled at 3 K/ps)", "defect": "one added H", "method": "Plane-wave PAW DFT in VASP 6.6.1, with the potentials In_d, Ga_d_GW, Zn, O and H, at 450 eV, in a periodic amorphous cell of about 72 metal atoms, made self-consistent at the one k-point (¼, ¼, ¼). Each run begins with a rough one in PBEsol, which in a charged cell gives a BRMIX warning, as it starts from neutral atoms. Every run is a single point at a structure that r²SCAN relaxed in our DFT code, in a cell that a learned potential had quenched. A defect's structure is a minimum from a search about one site. It needn't be the lowest there, nor its charge the stable one. The cell has one defect for about 100 O, and a uniform background cancels any charge. Its O are matched to the perfect film's by the least movement, which also names any vacant site, and a distance from the defect is from the nearest of that site and its H. r²SCAN and LAK are meta-GGAs, and HSE06 is a screened hybrid. A quadrupole coupling, as NMR sees it, is C_Q = eQV_zz/h, where V_zz is the largest principal value in size of the electric field gradient at the nucleus, with the atoms at rest and no spin. η is that tensor's asymmetry, from 0 to 1, and near 1 the sign of C_Q means little. Q is 2.85783 for ²H, −25.58 for ¹⁷O, 772 for ¹¹⁵In, 107 for ⁷¹Ga and 122 for ⁶⁷Zn, in mb (Pyykkö, Mol. Phys. 116, 1328, 2018), the last good to 8%. The cores are frozen, so their polarisation is left out. The atoms described are any H, any hydroxyl's O, the nearest metal to any H on metal and, where electrons are trapped, the nearby metal or pair of metals whose spheres gain most s electrons in r²SCAN. Beside an H, those must also match the metals that hold the electrons in our DFT code. If that leaves no O or no metal, the most changed one is added, which is that within 4 Å whose 1s level the defect moves most, up or down. In, Ga and Zn count as bonded to O within 2.65, 2.35 and 2.5 Å, and to H within 2.45, 2.2 and 2.25, and H to O within 1.3.", "film's_making": "The film is modelled by 8 cubic, periodic and stoichiometric cells of 168 atoms, with no surface and no hydrogen of their own. A learned potential cooled each from a melt, at 3 K/ps from 1,900 to 700 K, at no pressure. r²SCAN relaxed the cells to zero pressure, though a cube keeps a shear stress of about 1 GPa, and aged them: it put a vacancy (neutral, and +2) or a proton at each O, or a hydride beside each metal atom, relaxed, undid that and relaxed again, and kept any form that was over 0.04 eV lower with no O–O or metal–metal bond. A wider search can still find lower ones. A sputtered or ALD film isn't made so, and its structure may differ.", "known_errors": "Against PySCF's r²SCAN with all electrons in 11 small molecules, the gradients at In, Ga and Zn were on average 10 to 12% too small with the usual potentials, and 2 to 4% with semicore ones, which free the next s and p shells. With either they were about 4% too small at O, and 3% too large at H. In four cells of amorphous InGaZnO₄, semicore potentials raised In's by 10%, Ga's by 9% and Zn's by 4%. No value here is corrected for that. In five defects' cells with the usual potentials, a cutoff of 600 eV or four k-points moved an element's in r²SCAN by under 1% on average. No larger cell was tried, and no second code has repeated a film.", "lab_check": "Against seven measured couplings of Zn, Ga and O in crystalline oxides and hydroxides, r²SCAN's median miss was 20%, which misses our bar of 15%, LAK's 20% and HSE06's 18%. r²SCAN's were 20 to 26% too small at three Ga, 43% at the one Zn, and up to 17% too large at three O. With semicore potentials, which we tried afterwards, its median miss was 18%. We found none at In or H, or in a film.", "series": "Quadrupole couplings: added H atoms in amorphous InGaZnO₄ (cooled at 3 K/ps)", "cell": {"name": "cell 4, site 88", "atoms_with_no_defect": "In24 Ga24 Zn24 O96", "side_Å": 12.76, "film's_density_g/cm³": 5.88}, "charge": "−1", "hydrogen_is": "a hydroxyl", "atoms_within_4_Å_of_the_defect_or_described_below,_by_their_numbers_in_this_cell,_xyz_in_Å": "H 168: 0.00 0.00 0.00; O 138: -0.94 -0.12 0.20; O 130: 1.56 0.93 0.28; Zn 62: -1.18 -1.92 -0.49; Ga 47: 1.33 1.16 -1.52; In 6: -0.32 0.95 2.26; O 134: 1.09 -2.25 -0.04; O 88: 1.05 -0.43 -2.42; O 84: -0.28 1.97 -1.84; Ga 30: -1.66 2.18 -0.58; In 4: 2.50 -0.93 0.90; O 110: 1.22 -0.50 2.61; O 89: -1.23 2.56 1.15; Zn 68: 1.95 2.67 1.07; O 166: -3.33 1.24 -0.42; O 136: -2.17 0.11 -2.85; In 20: 2.13 -2.19 -1.95; O 104: 3.51 -0.91 -0.94; O 100: -1.31 -2.62 -2.36; O 126: -3.40 -1.70 -0.71; Ga 40: -3.52 -0.10 -1.62; In 9: -1.97 -1.55 2.96; Ga 32: 0.47 -3.84 0.70; O 103: 1.15 2.47 2.84", "about_this_form": ["In r²SCAN this form's highest filled level lies over the conduction edge or within 0.3 eV of it, so in a larger cell the band may take its electrons.", "Its H is bonded as at charge +1, and metals nearby trap the two further electrons. Except in Ga-rich films with no In, such forms nearly always lie over their site's form at +1 in HSE06, even with the Fermi level at the conduction edge."], "nuclei": [{"nucleus": "²H of atom 168", "is": "a hydroxyl's H", "neighbours_(and_how_many_O_each_metal_has)": "nearest O at 0.971 and 1.84 Å; its O has Zn at 1.94 Å (5 O), In at 2.41 Å (5 O)", "C_Q_MHz": {"r²SCAN": 0.276, "LAK": 0.276, "HSE06": 0.279}, "η": {"r²SCAN": 0.03, "LAK": 0.03, "HSE06": 0.03}}, {"nucleus": "¹⁷O of atom 138", "is": "a hydroxyl's O", "neighbours_(and_how_many_O_each_metal_has)": "Zn at 1.94 Å (5 O), In at 2.41 Å (5 O); H at 0.971 Å", "from_the_defect_Å": 0.97, "in_the_perfect_film": "Zn at 2.00 Å (5 O), In at 2.06 Å (5 O), In at 2.20 Å (6 O)", "moved_from_there_Å": 1.43, "in_the_perfect_film_in_r²SCAN": {"C_Q_MHz": 5.96, "η": 0.23}, "C_Q_MHz": {"r²SCAN": 5.55, "LAK": 5.62, "HSE06": 5.68}, "η": {"r²SCAN": 0.79, "LAK": 0.89, "HSE06": 0.77}}, {"nucleus": "¹¹⁵In of atom 9", "is": "a metal with a share of the trapped electrons", "neighbours": "O at 2.20, 2.22 and 2.24 Å; nearest metal Zn at 2.96 Å", "from_the_defect_Å": 3.88, "in_the_perfect_film": "O at 2.06, 2.08, 2.09, 2.22 and 2.45 Å; nearest metal Zn at 2.92 Å", "moved_from_there_Å": 0.48, "s_electrons_gained_in_r²SCAN": 0.27, "in_the_perfect_film_in_r²SCAN": {"C_Q_MHz": 295, "η": 0.23}, "C_Q_MHz": {"r²SCAN": -279, "LAK": -296, "HSE06": -294}, "η": {"r²SCAN": 0.86, "LAK": 0.79, "HSE06": 0.83}}], "other_atoms_within_4_Å": {"columns": "the atom (and its neighbours), its distance from the defect in Å, C_Q in MHz in the perfect film in r²SCAN, the same here in r²SCAN, LAK and HSE06, and η here in r²SCAN", "rows": ["O 130 (InGaZn, was In2GaZn) 1.84 -2.27 3.45 3.24 3.58 0.46", "Zn 62 (5 O) 2.30 -20.0 -25.9 -26.4 -27.1 0.48", "Ga 47 (4 O) 2.33 11.3 11.5 11.5 11.9 1.00", "In 6 (5 O, was 6 O) 2.48 110 -139 -138 -147 0.37", "O 134 (In2GaZn) 2.51 -2.53 2.85 2.65 3.00 0.98", "O 88 (In2Ga) 2.67 5.12 5.06 4.75 5.24 0.43", "O 84 (InGa2) 2.71 5.38 5.66 5.35 5.82 0.46", "Ga 30 (4 O) 2.80 -25.0 24.9 25.1 25.7 0.73", "In 4 (6 O) 2.82 231 203 202 215 0.41", "O 110 (In2Zn2) 2.92 -1.45 -2.13 -1.97 -2.28 0.05", "O 89 (InGaZn) 3.06 5.70 5.45 5.10 5.64 0.44", "Zn 68 (4 O) 3.48 10.2 5.8 5.9 6.0 0.82", "O 166 (Ga2Zn) 3.58 5.47 5.60 5.28 5.75 0.14", "O 136 (InGa2) 3.59 6.19 6.24 5.86 6.42 0.16", "In 20 (6 O) 3.63 -252 -233 -232 -247 0.24", "O 104 (In3) 3.74 4.22 4.34 4.02 4.59 0.49", "O 100 (In2GaZn) 3.76 2.10 1.73 1.61 1.75 0.66", "O 126 (In2GaZn) 3.87 -2.49 -2.47 -2.31 -2.61 0.84", "Ga 40 (4 O) 3.87 10.8 9.2 9.2 9.6 0.92", "Ga 32 (4 O) 3.93 -14.8 -12.1 -12.1 -12.7 0.39", "O 103 (InGaZn) 3.94 -4.20 -4.18 -3.98 -4.37 0.70"]}, "run_times": ["r²SCAN ground state, with core levels and field gradients, in VASP, 2 runs (168 to 169 atoms): 647 to 926 s each on 16 vCPUs (AMD EPYC, Intel Xeon).", "LAK ground state, with core levels and field gradients, in VASP (169 atoms): 751 s on 16 vCPUs (AMD EPYC).", "HSE06 ground state, with core levels and field gradients, in VASP (169 atoms): 2,538 s on 16 vCPUs (AMD EPYC)."]}